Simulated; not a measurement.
{"formula": "LaAgGa", "space_group": "P-6m2", "property": "plasma frequency and Fermi velocity", "method": {"name": "r²SCAN", "program": "The DFT code and BoltzTraP2 26.3.1", "known_error": "In our tests on 28 metals, its plasma frequencies missed the measured ones by 13% in the median and were mostly too high, most of all in the magnets Fe and FeSn, at 1.7 and 2.6 times the measured."}, "notes": ["BoltzTraP2 interpolated the bands from 800 irreducible k-points. The sums over the Fermi surface are at 300 K, without spin–orbit coupling. The plasma frequency is Drude's, unscreened. All electrons are taken to have one mean free path λ, which isn't calculated. Correlations that make electrons heavier are left out."], "caution": "The crystal's structure or ground state is in some doubt; see the notes after the results.", "structure": {"cell": {"a": 4.708, "c": 7.499}, "sites": [["La", "1a", 0, 0, 0], ["La", "1b", 0, 0, 0.5], ["Ag", "2h", "1/3", "2/3", 0.2445], ["Ga", "2i", "2/3", "1/3", 0.2799]], "relaxed_in": "r²SCAN", "starting_structure": "a calculated one from the Alexandria database"}, "values": {"plasma_frequency_eV": 2.64, "rms_fermi_velocity_1e5_m_per_s": 3.62, "resistivity_times_mean_free_path_1e-16_ohm_m2": 28.9, "lowest_plasma_frequency_eV": 2.47, "highest_plasma_frequency_eV": 2.72, "resistivity_times_mean_free_path_along_best_axis_1e-16_ohm_m2": 28.2, "resistivity_times_mean_free_path_along_worst_axis_1e-16_ohm_m2": 29.3}, "ground_state": {"method": "r²SCAN", "program": "dft", "energy_above_hull_meV_per_atom": 24, "magnetic_order": "none"}, "notes_on_the_results": {"notes": ["The plasma frequency is 2.72 eV in the ab plane and 2.47 along c, with a root mean square of 2.64. On their own k-mesh, these sums have 0.49 states per eV and atom at the Fermi level.", "The resistivity times λ is 29.3 × 10⁻¹⁶ Ω m² in the ab plane and 28.2 along c, with a harmonic mean of 28.9.", "The remaining notes are on the crystal's structure and ground state.", "The crystal lies 24 meV per atom above another structure of this formula, one built by analogy with a form of CeAgGa, in space group Imm2."]}, "run_times": {"this_property": ["r²SCAN single point with band energies, 2 runs (6 atoms, 486 k-points): 17 s (bands at 56 k-points) and 17 s (bands at 120 k-points) on 4 vCPUs (AMD EPYC).", "r²SCAN single point with band energies, 5 runs (6 atoms, 486 k-points): from 10 s (bands at 308 k-points) to 22 s (bands at 800 k-points) on 16 vCPUs, summing to 69 s.", "BoltzTraP2, band interpolation and Boltzmann transport, 4 runs (6 atoms, 6 bands): from 3 s (120 irreducible k-points) to 9 s (800 irreducible k-points) on 4 vCPUs (AMD EPYC), summing to 19 s.", "Together these used 22 vCPU-minutes."]}}